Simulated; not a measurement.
{"formula": "CdZnTe2", "space_group": "P-4m2", "property": "point defect", "of": {"defect": "Cd on Zn's site"}, "method": {"name": "r²SCAN+rVV10 supercell at one k-point, searched from several starting structures in PBEsol, corrected for its size, and set against HSE06's band edges", "program": "VASP 6.6.1, with our DFT code for the band edges and the permittivity, and pydefect 0.10.1 for the correction", "known_error": "This sort of defect wasn't checked systematically, but donors' levels deeper than 0.1 eV were 0.4 eV from measured ones on average, and anion vacancies' 0.6 eV; formation energies were 0.5 eV off for Schottky and Frenkel pairs, nearly all in halides, and a like calculation of neutral oxygen vacancies was 0.8 eV off."}, "notes": ["Charges from +2 to −2 were calculated, in a supercell of 48 atoms whose images lie 11.8 Å apart. There, at one mean-value k-point, away from Γ, VASP relaxed twelve defect structures with PBEsol, and then, with r²SCAN+rVV10, the best at each charge that the defect held. A relaxation stops, often at its first step in the second functional, once it is predicted to gain under 4 meV more in the first or 8 meV in the second, and that gain is counted. One that runs out of steps may have up to 50 meV left. The size correction (after Kumagai and Oba) uses a static permittivity of 10.4 to 10.6 by axis.", "An electron that might trap itself beside it wasn't sought. Only the nearest neighbours are listed, so longer bonds may be left out.", "The remaining notes are on the crystal's structure and ground state.", "The gap in r²SCAN+rVV10 is typically 20 to 30% too narrow, by our tests.", "With spin–orbit coupling a gap in r²SCAN+rVV10 is usually too narrow, so it needn't be nearer the real one than the gap without."], "values": {"host_band_gap_eV": 1.82, "stable_charges": [0], "transition_levels": [], "formation_energy_with_fermi_level_at_valence_band_top_eV": {"0": -0.01}, "formation_energy_with_fermi_level_in_mid_gap_eV": -0.01, "growth_for_these_energies": {"favours_the_defect": "most", "chemical_potentials_from_elements_at_0_K_eV": {"Cd": 0.0, "Zn": -0.04}, "in_equilibrium_with": ["the phases into which the crystal would decompose, in its place", "solid CdTe from the Materials Project"]}}, "structure": {"cell": {"a": 4.436, "c": 6.346}, "sites": [["Cd", "1a", 0, 0, 0], ["Zn", "1c", 0.5, 0.5, 0.5], ["Te", "2g", 0, 0.5, 0.2705]], "relaxed_in": "r²SCAN+rVV10", "starting_structure": "an ordered model of a disordered alloy, made by putting other elements into a structure from the Materials Project or the Crystallography Open Database and relaxing it with the learned potential PET-OMat"}, "ground_state": {"method": "r²SCAN+rVV10", "program": "our DFT code", "energy_above_hull_meV_per_atom": 12, "magnetic_order": "none"}, "notes_on_the_results": {"notes": ["Aligned by the mean electrostatic potential, HSE06's valence-band top lies 0.24 eV below r²SCAN+rVV10's, and its conduction-band bottom 0.21 eV above r²SCAN+rVV10's, whose gap is 1.37 eV with the supercell's settings. These values leave out spin–orbit coupling, which narrows the ground state's gap by 0.27 eV. Unless it is said below, a deep level stays put while those edges move, so its depth changes by that edge's shift.", "The defect is neutral at every Fermi level, with no level in the gap.", "At a charge of 0, it has 4 Te at 2.80 Å, where Zn had 4 Te at 2.65 Å.", "These energies put the crystal 12 meV per atom above its competing phases of other formulas, which is within the functional's error, so it is taken as level with them, which narrows the chemical potentials' range or fixes them.", "When neutral it costs about nothing, so it mixes freely with the host.", "The remaining notes are on the crystal's structure and ground state.", "Another structure of this formula, one from the Materials Project in space group I-42d, lies 8 meV per atom below the crystal."]}, "run_times": {"this_property": ["Our DFT code, r²SCAN single point, 2 runs (4 atoms): 5 s (72 k-points) and 7 s (294 k-points) on 4 vCPUs (AMD EPYC).", "Our DFT code, r²SCAN single point with band energies, 3 runs (4 atoms): from 4 s (72 k-points, bands at 13 k-points) to 10 s (72 k-points, bands at 66 k-points) on 4 vCPUs (AMD EPYC), summing to 18 s.", "Our DFT code, HSE06 single point with band energies (4 atoms, 108 k-points, bands at 2 k-points): 22 s on 16 vCPUs (Intel Xeon).", "Our DFT code, r²SCAN DFPT Γ-point phonons, permittivity and Born charges with their ground state (4 atoms, 245 k-points, 700-point k-mesh for the density and further k-points of its own for the field's response): 1.8 min on 4 vCPUs (Intel Xeon Platinum 8375C).", "pydefect, finite-size charge corrections, 12 runs: 1 to 2 s each on 4 vCPUs, summing to 19 s.", "Its runs, timed or not, include those on the perfect crystal, and any on an element, but not those behind its hull of competing phases."]}}